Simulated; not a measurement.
{"formula": "PaPd6Tl", "space_group": "P4/mmm", "property": "electric field gradients and quadrupole couplings", "method": {"name": "r²SCAN", "program": "our DFT code", "known_error": "In our tests on 74 crystals, 83 quadrupole couplings of various elements lay typically 10% from the measured ones, and within 25% four times in five, though small ones can be far off."}, "notes": ["The gradients are for atoms at rest. Vzz is the tensor's principal value of largest size. A coupling is the size of eQVzz/h, for the isotope's tabulated quadrupole moment Q (Stone, IAEA, INDC(NDS)-0833, 2021). A site's number counts its element's sites in the structure's order.", "Spin–orbit coupling is left out, which can move the gradients at and beside Pa and Tl. In our tests it moved some heavy elements' by next to nothing, and Bi's in Bi₂Se₃ by over half.", "We haven't compared a gradient at Tl with measurement, so the known error doesn't cover it.", "The remaining notes are on the crystal's structure and ground state.", "Few compounds of Pa have been made, so a missing competing phase is likelier than usual.", "DFT can miss strong correlation in the 5f bands of protactinium, so the real states at the Fermi level may be quite different."], "caution": "Some of these results are doubtful; see the notes after them.", "values": {"sites": {"Pa": {"Vzz_1e21_V_per_m2": null}, "Pd1": {"Vzz_1e21_V_per_m2": -12.3, "asymmetry": 0.0, "Vzz_axis": "along c", "isotope": "105Pd", "quadrupole_coupling_size_MHz": 196, "highest_NQR_line_MHz": 58.9}, "Pd2": {"Vzz_1e21_V_per_m2": -7.76, "asymmetry": 0.0, "Vzz_axis": "along c", "isotope": "105Pd", "quadrupole_coupling_size_MHz": 124, "highest_NQR_line_MHz": 37.2}, "Pd3": {"Vzz_1e21_V_per_m2": -11.2, "asymmetry": 0.2, "Vzz_axis": "at right angles to c", "isotope": "105Pd", "quadrupole_coupling_size_MHz": 179, "highest_NQR_line_MHz": 53.3}, "Tl": {"Vzz_1e21_V_per_m2": 2.26, "asymmetry": 0.0}}}, "structure": {"cell": {"a": 4.098, "c": 8.123}, "sites": [["Pa", "1a", 0, 0, 0], ["Pd", "1c", 0.5, 0.5, 0], ["Pd", "1d", 0.5, 0.5, 0.5], ["Pd", "4i", 0, 0.5, 0.242], ["Tl", "1b", 0, 0, 0.5]], "relaxed_in": "r²SCAN", "starting_structure": "a calculated one from the Alexandria database"}, "ground_state": {"method": "r²SCAN", "program": "our DFT code", "energy_above_hull_meV_per_atom": 0, "magnetic_order": "none"}, "notes_on_the_results": {"notes": ["In 10²¹ V/m², Vzz comes out as +9.27 (asymmetry 0.00) at Pa. That isn't given as a value, since the f shell may be partly filled, and this calculation can't be relied on for which of its orbitals are filled.", "By Löwdin's projections, Pd1's d orbitals hold 9.17 electrons, and dxy + dx²−y² − (dxz + dyz)/2 − dz² is −0.10, with z along the axis of Vzz; Pd2's d orbitals hold 9.40 electrons, and dxy + dx²−y² − (dxz + dyz)/2 − dz² is −0.03, with z along the axis of Vzz; Pd3's d orbitals hold 9.24 electrons, and dxy + dx²−y² − (dxz + dyz)/2 − dz² is −0.07, with z along the axis of Vzz. These counts move charge from anions to cations, so they compare only between sites with like neighbours, and to about 0.03 electron. A positive imbalance makes Vzz more positive, but uneven p orbitals, which aren't counted, often outweigh it.", "The gradient at Pd1, Pd2 and Pd3 is what is left of large parts that cancel. In our repeats of gradients over 0.3 × 10²¹ V/m² that passed our other checks, our DFT code's and VASP's sizes differed by over a quarter at 3 of 36 sites of Pd and 12 of 55 of Pt.", "At Tl, a coarser mesh of k-points may change the gradient by up to a quarter, or by 0.04 × 10²¹ V/m² where it is small."]}, "run_times": {"this_property": ["Our DFT code, r²SCAN single point with electric field gradients (8 atoms, 2,744 k-points): 38 s on 16 vCPUs (Intel Xeon).", "Our DFT code, r²SCAN single point with electric field gradients (8 atoms, 1,352 k-points): 62 s on 4 vCPUs (Intel Xeon).", "Our DFT code, r²SCAN single point (8 atoms, 648 k-points): 55 s on 4 vCPUs (Intel Xeon).", "Together these used 18 vCPU-minutes."]}}